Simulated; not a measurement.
{"formula": "HgZnTe2", "space_group": "Pmn2_1", "property": "band gap", "method": {"name": "HSE06, without phonons or spin–orbit coupling, but for the values that name the coupling", "program": "dft", "known_error": "In our tests on 27 semiconductors to which it gave under 1 eV, HSE06 missed the measured gap by 0.2 eV on average."}, "notes": ["The change that spin–orbit coupling makes to the gap is from HSE06 made self-consistent with it.", "In our tests on 16 gaps under 4 eV, HSE06 with the coupling was 0.2 eV narrower than measured on average, and it can be 1 eV narrower in an ionic crystal.", "The remaining notes are on the crystal's structure and ground state.", "The ground state's two gaps alone don't show whether spin–orbit coupling has inverted the bands."], "values": {"band_gap_eV": 0.92, "gap_type": "direct", "valence_top_at": "Γ", "conduction_bottom_at": "Γ", "least_direct_gap_eV": 0.92, "band_gap_with_spin_orbit_eV": 0.69, "least_direct_gap_with_spin_orbit_eV": 0.69}, "structure": {"cell": {"a": 4.429, "b": 7.731, "c": 7.295}, "sites": [["Hg", "2a", 0, 0.0959, 0], ["Zn", "2a", 0, 0.421, 0.4995], ["Te", "2a", 0, 0.0993, 0.6144], ["Te", "2a", 0, 0.4362, 0.1357]], "relaxed_in": "r²SCAN+rVV10", "starting_structure": "a calculated one from the Alexandria database"}, "ground_state": {"method": "r²SCAN+rVV10", "program": "dft", "energy_above_hull_meV_per_atom": 18, "band_gap_eV": 0.48, "band_gap_with_spin_orbit_eV": 0.3, "magnetic_order": "none"}, "notes_on_the_results": {"notes": ["The remaining notes are on the crystal's structure and ground state.", "Another structure of this formula, one built by analogy in space group I-42d, lies 16 meV per atom below the crystal."]}, "run_times": {"this_property": ["HSE06 single point with band energies, 2 runs (8 atoms, bands at 1 k-point): 13 s (45 k-points) and 22 s (72 k-points) on 16 vCPUs (AMD EPYC).", "HSE06+SOC single point (8 atoms, 45 k-points): 2.0 min on 16 vCPUs (AMD EPYC).", "HSE06+SOC single point with band energies (8 atoms, 45 k-points, bands at 7 k-points): 2.2 min on 32 vCPUs (AMD EPYC).", "Together these used 1.9 vCPU-hours."]}}